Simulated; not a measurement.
{"formula": "RbErZnS3", "space_group": "Cmcm", "property": "Bader charges", "method": {"name": "r²SCAN+rVV10, with Bader's analysis of the density", "program": "our DFT code", "known_error": "In our tests on ten compounds of lanthanides with 4f in the core, our DFT code's charge on the lanthanide was 0.03 to 0.08 e higher than VASP's, and no other element's differed by more."}, "notes": ["A Bader charge is not an oxidation state: in a salt it's usually smaller, and in an alloy it also counts how the atoms share the space.", "Our own script averages the atoms' charges, and gives any maximum of the density on a bond between two like atoms of a non-metal or metalloid to those atoms.", "The remaining notes are on the crystal's structure and ground state.", "Er is calculated as trivalent, with its 4f electrons held in the core, so their moment and levels are left out. Its PAW file is pslibrary's, regenerated with an added f projector that was set by agreement with VASP.", "The gap in r²SCAN+rVV10 is usually too narrow, but the 4f levels that are left out, above all Pr's and Tb's, can really lie inside a wide gap, and make the real one narrower still."], "structure": {"cell": {"a": 3.939, "b": 14.511, "c": 10.389}, "sites": [["Rb", "4c", 0, 0.2591, 0.25], ["Er", "4a", 0, 0, 0], ["Zn", "4c", 0, 0.5405, 0.25], ["S", "4c", 0, 0.9441, 0.25], ["S", "8f", 0, 0.379, 0.5601]], "relaxed_in": "r²SCAN+rVV10", "starting_structure": "a calculated one, made by putting other elements into a structure from the Materials Project or the Crystallography Open Database and relaxing it with the learned potential PET-OMat"}, "values": {"mean_charges_e": {"Rb": 0.83, "Er": 1.97, "Zn": 0.85, "S": -1.22}, "mean_basin_volumes_Å3": {"Rb": 27.2, "Er": 14.5, "Zn": 12.7, "S": 31.4}}, "ground_state": {"method": "r²SCAN+rVV10", "program": "our DFT code", "energy_above_hull_meV_per_atom": 2, "magnetic_order_without_4f_moments": "none"}, "run_times": {"this_property": ["Our DFT code, r²SCAN+rVV10 single point with Bader charges (12 atoms, 144 k-points): 56 s on 4 vCPUs (Intel Xeon)."]}}